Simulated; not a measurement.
{"formula": "CsPbPSe4", "space_group": "P2_1/m", "property": "Bader charges", "method": {"name": "r²SCAN+rVV10, with Bader's analysis of the density", "program": "our DFT code", "known_error": "In our tests on over 100 crystals, our DFT code's and VASP's mean charges of an element differed by 0.01 e in the median, and by about 0.3 e at most, in perchlorates, where our DFT code's match a calculation with all the electrons."}, "notes": ["A Bader charge is not an oxidation state: in a salt it's usually smaller, and in an alloy it also counts how the atoms share the space.", "Our own script averages the atoms' charges, and gives any maximum of the density on a bond between two like atoms of a non-metal or metalloid to those atoms.", "The values leave out spin–orbit coupling.", "The remaining notes are on the crystal's structure and ground state.", "With spin–orbit coupling a gap in r²SCAN+rVV10 is usually too narrow, so it needn't be nearer the real one than the gap without."], "caution": "The crystal's structure or ground state is in some doubt; see the notes after the results.", "structure": {"cell": {"a": 6.726, "b": 7.081, "c": 9.742, "beta": 110.1}, "sites": [["Cs", "2e", 0.2122, 0.25, 0.4244], ["Pb", "2e", 0.2662, 0.25, 0.9605], ["P", "2e", 0.6871, 0.25, 0.8156], ["Se", "2e", 0.8806, 0.25, 0.0507], ["Se", "2e", 0.8837, 0.25, 0.6762], ["Se", "4f", 0.4783, -0.0003, 0.772]], "relaxed_in": "r²SCAN+rVV10", "starting_structure": "a calculated one from the Alexandria database"}, "values": {"mean_charges_e": {"Cs": 0.81, "Pb": 1.04, "P": 0.55, "Se": -0.6}, "mean_basin_volumes_Å3": {"Cs": 39.0, "Pb": 25.1, "P": 14.3, "Se": 34.9}}, "ground_state": {"method": "r²SCAN+rVV10", "program": "our DFT code", "energy_above_hull_meV_per_atom": 0, "magnetic_order": "none"}, "notes_on_the_results": {"notes": ["The remaining notes are on the crystal's structure and ground state.", "Spin–orbit coupling narrows the gap in r²SCAN+rVV10 little, if at all. In our tests on such compounds of Pb, Bi or Po, that gap was typically 20 to 30% narrower than HSE06's, which may itself be too wide."]}, "run_times": {"this_property": ["Our DFT code, r²SCAN+rVV10 single point with Bader charges (14 atoms, 90 k-points): 18 s on 16 vCPUs (AMD EPYC)."]}}